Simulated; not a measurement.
{"formula": "Ca3Bi2Te6", "space_group": "R-3m", "property": "quasiparticle band gap", "method": {"name": "G₀W₀ from r²SCAN, without phonons or spin–orbit coupling, but for the values that name the coupling", "program": "dft", "known_error": "In our tests on nine simple compounds of Tl, Pb or Bi, G₀W₀ from r²SCAN was 0.3 eV too wide on average with spin–orbit coupling."}, "notes": ["For the gap with spin–orbit coupling, each band edge is moved as the coupling moves it in r²SCAN.", "The DFT code gives the quasiparticle levels, and our own scripts extrapolate them in plane waves and k-points and interpolate them onto a denser mesh of k-points.", "The remaining notes are on the crystal's structure and ground state.", "The ground state's two gaps alone don't show whether spin–orbit coupling has inverted the bands."], "values": {"band_gap_eV": 1.47, "gap_type": "direct", "valence_top_at": "Γ", "conduction_bottom_at": "Γ", "least_direct_gap_eV": 1.47, "numerical_error_eV": 0.06, "quasiparticle_weight_at_valence_top": 0.76, "quasiparticle_weight_at_conduction_bottom": 0.78, "gap_between_the_same_states_in_r²SCAN_eV": 1.17, "gap_between_the_same_states_with_bare_exchange_eV": 5.2, "band_gap_with_spin_orbit_eV": 0.46, "least_direct_gap_with_spin_orbit_eV": 0.46}, "structure": {"cell": {"a": 4.446, "c": 64.549}, "sites": [["Ca", "3a", 0, 0, 0], ["Ca", "6c", 0, 0, 0.2762], ["Bi", "6c", 0, 0, 0.4509], ["Te", "6c", 0, 0, 0.0858], ["Te", "6c", 0, 0, 0.1899], ["Te", "6c", 0, 0, 0.3619]], "relaxed_in": "r²SCAN+rVV10", "starting_structure": "a calculated one, made by putting other elements into a structure from the Materials Project or the Crystallography Open Database and relaxing it with the learned potential PET-OMat"}, "ground_state": {"method": "r²SCAN+rVV10", "program": "dft", "energy_above_hull_meV_per_atom": 15, "band_gap_eV": 1.15, "band_gap_with_spin_orbit_eV": 0.15, "magnetic_order": "none"}, "notes_on_the_results": {"notes": ["G₀W₀ starts from r²SCAN without rVV10, whose gap on this structure is 1.17 eV.", "On 49 k-points, with the screening and the empty bands cut off at 100 eV, G₀W₀'s gap is an unconverged 1.41 eV. Extrapolating the mesh, from 25 and 49 points, changes that by −0.02 eV. Extrapolating the basis, by runs with harder PAW files and cutoffs of up to 260 eV on a coarser mesh, and by a remainder that is fitted to higher cutoffs in small cells, changes it by +0.07 eV. The numerical error is about ±0.06 eV, mostly from the basis.", "With the coupling, r²SCAN's least direct gap is 0.15 eV. Its bands are taken not to be inverted, since the states on the gap's two sides don't exchange their weights on the elements."]}, "run_times": {"this_property": ["G₀W₀@r²SCAN quasiparticle energies with their ground state, 2 runs (11 atoms): 29 s (25 k-points, 914 bands, 100 eV screening cutoff) and 43 s (4 k-points, 1,859 bands, 165 eV screening cutoff) on 16 vCPUs (Intel Xeon).", "G₀W₀@r²SCAN quasiparticle energies with their ground state, 2 runs (11 atoms): 34 s (49 k-points, 914 bands, 100 eV screening cutoff) and 92 s (4 k-points, 3,593 bands, 260 eV screening cutoff) on 60 vCPUs (Intel Xeon).", "G₀W₀@r²SCAN quasiparticle energies with their ground state, 2 runs (11 atoms, 4 k-points): 64 s (914 bands, 100 eV screening cutoff) and 96 s (986 bands, 105 eV screening cutoff) on 4 vCPUs (Intel Xeon).", "r²SCAN+rVV10 single point with band energies (11 atoms, 25 k-points, bands at 11 k-points): 23 s on 4 vCPUs (Intel Xeon).", "r²SCAN single point (11 atoms, 25 k-points): 4 s on 4 vCPUs (AMD EPYC).", "r²SCAN single point (11 atoms, 169 k-points): 5 s on 16 vCPUs (AMD EPYC).", "r²SCAN single point with band energies (11 atoms, 25 k-points, bands at 35 k-points): 6 s on 16 vCPUs (AMD EPYC).", "r²SCAN single point with band energies (11 atoms, 25 k-points, bands at 3 k-points): 6 s on 4 vCPUs (Intel Xeon 6975P-C).", "r²SCAN+SOC single point with band energies, 2 runs (11 atoms, 25 k-points): 13 s (bands at 9 k-points) and 22 s (with a search for the band edges over many further k-points) on 16 vCPUs (Intel Xeon).", "r²SCAN single point with band energies (11 atoms, 25 k-points, bands at 9 k-points): 23 s on 4 vCPUs (Intel Xeon).", "Together these used 2.9 vCPU-hours."]}}